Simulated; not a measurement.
{"material": "amorphous Si₇₃C₁₄H₁₃ at 2.281 g/cm³", "nominal_atomic_percent": {"C": 14.0, "H": 13.0, "Si": 73.0}, "how_its_cells_were_made": "Learned potentials (NEPs) cooled 6 melts of about 108 atoms (starting temperature 2700 to 3200 K) at 6.4 to 370 K/ps, at the stated density. Of several coolings of each, the amorphous one of lowest energy was annealed by the learned potential PET-MAD. The amorphous ones were 1 from NEP89 and 5 from the NEP fitted to PBEsol. VASP, in r²SCAN+rVV10 without spin, then relaxed each glass's atoms at 0 K. Springs hindered gas molecules from forming while it was hot. The density is an input. So fast a quench leaves far more dangling bonds than a real film has, and the composition may really crystallise or unmix.", "cell": "Number 4 of 6. One cell's values scatter about the glass's.", "atoms_in_the_cell": {"C": 15, "H": 14, "Si": 79}, "structure": {"method": "A learned potential's quench, last relaxed in r²SCAN+rVV10 by our DFT code.", "cubic_cell_side_angstrom": 12.066, "positions_angstrom": {"C": [[6.77, 2.1, 10.79], [1.52, 9.67, 0.42], [10.43, 4.25, 11.35], [0.19, 1.76, 10.55], [11.88, 5.72, 9.32], [3.06, 6.03, 9.3], [3.03, 7.18, 0.02], [5.05, 4.81, 11.33], [3.38, 2.02, 11.03], [2.98, 5.34, 6.44], [1.6, 3.42, 8.47], [4.72, 3.57, 8.61], [1.64, 4.48, 11.42], [1.26, 8.38, 9.56], [11.82, 7.11, 11.93]], "H": [[4.88, 10.08, 5.69], [9.64, 0.23, 1.06], [0.05, 3.44, 1.28], [8.2, 5.96, 3.92], [9.16, 3.82, 3.75], [6.78, 2.1, 7.59], [8.64, 8.55, 8.91], [6.93, 7.45, 1.99], [8.48, 8.5, 4.84], [5.16, 8.14, 4.05], [8.75, 7.49, 6.51], [5.19, 0.86, 8.75], [4.3, 6.97, 2.46], [6.66, 8.21, 5.98]], "Si": [[7.8, 4.53, 6.63], [10.84, 10.63, 9.91], [4.54, 6.35, 6.7], [7.47, 2.86, 0.35], [1.32, 2.64, 6.73], [2.54, 1.77, 0.74], [8.64, 1.29, 4.2], [9.78, 3.3, 0.76], [8.9, 5.54, 11.19], [8.85, 0.74, 7.78], [11.61, 7.64, 1.7], [2.89, 7.02, 1.95], [6.19, 0.27, 11.18], [1.74, 2.86, 10.29], [8.51, 1.5, 9.97], [1.23, 0.22, 4.37], [4.07, 7.53, 8.58], [11.78, 8.93, 8.56], [5.32, 2.0, 7.8], [10.07, 7.59, 11.1], [10.67, 1.25, 1.5], [7.44, 11.29, 4.26], [7.11, 2.0, 2.51], [8.38, 11.15, 10.66], [4.1, 2.66, 4.19], [7.65, 10.82, 7.16], [8.66, 9.3, 0.07], [1.38, 8.11, 11.44], [2.45, 11.62, 8.7], [1.35, 6.65, 8.86], [2.5, 4.08, 5.11], [8.91, 9.85, 5.29], [5.88, 4.53, 0.96], [3.23, 5.61, 11.1], [0.89, 9.95, 4.28], [10.93, 0.65, 3.75], [7.55, 9.55, 9.15], [10.68, 2.8, 10.11], [0.43, 0.88, 0.15], [8.99, 2.51, 6.22], [11.84, 4.06, 8.47], [6.59, 8.62, 1.1], [9.44, 6.25, 6.95], [10.39, 9.62, 1.63], [5.82, 3.84, 3.21], [6.98, 5.42, 4.59], [3.24, 10.5, 0.17], [5.84, 8.05, 9.96], [5.81, 0.4, 1.4], [5.81, 7.34, 5.12], [11.99, 5.36, 11.16], [6.3, 10.47, 2.46], [12.01, 10.65, 0.07], [7.98, 5.43, 1.22], [10.99, 11.86, 7.55], [1.5, 8.87, 2.2], [11.39, 5.7, 5.64], [1.7, 5.17, 3.02], [6.52, 5.76, 10.26], [2.29, 0.57, 6.49], [2.48, 9.27, 8.42], [3.09, 4.51, 8.19], [4.46, 1.15, 5.9], [5.76, 11.29, 5.85], [11.51, 5.93, 3.28], [11.21, 3.43, 6.27], [4.99, 3.09, 10.46], [1.4, 6.53, 6.53], [1.5, 3.79, 1.12], [3.81, 0.17, 10.59], [10.68, 10.39, 3.85], [3.03, 1.01, 2.89], [9.66, 4.66, 2.62], [5.98, 4.93, 8.09], [4.51, 8.49, 11.87], [10.54, 6.97, 8.88], [1.18, 8.87, 6.44], [0.29, 0.36, 9.29], [4.07, 11.08, 2.32]]}}, "density": {"method": "It's an input.", "g_per_cm3": 2.28}, "pressure": {"method": "The static pressure at that density, in r²SCAN+rVV10 by our DFT code.", "known_error": "It was within 1.5 GPa of VASP's in 19 films. It depends on the quench, and isn't a prediction of a deposited film's stress.", "gpa": -1.6}, "thermal_conductivity": {"method": "Calculated by the harmonic theory of Allen and Feldman, in r²SCAN+rVV10 without spin, by our plane-wave PAW DFT code. That relaxed the cell's atoms again at its volume, to 0.003 eV/Å, and found its force constants by perturbation theory, at 500 eV and the k-point (¼, ¼, ¼). They were interpolated to 4×4×4 wavevectors, with the long-ranged forces of the Born charges. A mode's diffusivity sums its couplings to the others by the heat flux, and we gave that sum's delta function a Gaussian's standard deviation of 1.2 meV, which is four spacings of the lower half of the modes. The modes have Bose–Einstein statistics, and the structure is frozen at every temperature. Anharmonicity, the long free paths of sound waves, any electrons' heat and a film's interfaces are left out.", "known_error": "It failed its check, and can read far too low. For 17 films of silicon nitride, silicon and carbon at room temperature, it gave a median 0.7 of the measured value, and 0.4 to 1.0 for eight in ten. It told them apart no better than one constant does. Hydrogenated silicon came out at a third of the measured value, and a bulk diamond-like carbon at under a tenth. Three carbon films read 0.8 to 1.5 at room temperature, and 0.4 to 0.9 at 100 K.", "cautions": ["Some of these results are doubtful; see the notes after them."], "at_300_k_w_per_m_k": 0.622, "along_x_y_and_z_at_300_k_w_per_m_k": [0.626, 0.584, 0.655], "by_temperature_w_per_m_k": {"100 K": 0.339, "150 K": 0.465, "200 K": 0.543, "250 K": 0.591, "300 K": 0.622, "400 K": 0.658, "500 K": 0.676, "600 K": 0.687}, "notes_on_the_results": {"cautions": ["In this cell, halving or doubling the Gaussian changes the value at 100 K by 13%."]}}, "dielectric_response": {"method": "Perturbation theory in r²SCAN+rVV10 by our DFT code, on a shifted 2×2×2 mesh, with the ions' part from the harmonic modes at Γ. One soft mode can dominate that part in a cell.", "known_error": "These weren't checked against measurements, and defect levels in a quenched cell's gap can inflate them. In 16 cells the electronic constant was a median 7% above that of a method in VASP, and the static one 11%.", "electronic_dielectric_constant": 13.8, "static_dielectric_constant": 16.1, "mean_born_charges_e": {"C": -3.01, "H": -0.66, "Si": 0.69}}, "run_times": ["r²SCAN+rVV10 relaxation, perturbation theory with a field and Allen–Feldman sums in our DFT code (108 atoms): 780 s on 16 vCPUs (AMD EPYC)."]}